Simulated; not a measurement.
{"film": "amorphous In–Ga oxide (In:Ga = 2:1)", "defect": "one added H", "series": "Added H atoms in amorphous In–Ga oxide (In:Ga = 2:1), from site to site", "method": "Plane-wave PAW DFT in our DFT code, at the one k-point (¼, ¼, ¼) and at the film's own fixed lattice. r²SCAN found the structures, with the middle of a smooth cutoff at 330 eV in the searches and then at 540 eV. HSE06, DD-PBE0 and HISS are single points at those structures, at 510 eV. DD-PBE0 has 1/ε∞ = 0.259 of exact exchange, by the film's calculated ε∞, and HISS is a double range-separated hybrid. An even number of electrons was relaxed without spin, and then tested for a lower magnetic state in r²SCAN, but in the hybrids only at saddles with a narrow gap. \"HSE06, relaxed\" is no single point, but has each structure converged again in HSE06. At each charge DFT relaxed starting structures about the site, and for a full shell that stayed there a learned potential proposed more. The lowest form at the site was taken, which needn't be the lowest in the cell. Where hops were searched, it then settled, step by step, into any lower minimum that it reaches with its electrons kept, either over less than 0.2 eV or, if that minimum is no hop away, by a way no higher than its lowest hop. Values are for the settled form unless they say otherwise. H was searched throughout one sphere, of radius 3.5 Å about an O, so its forms lie at different places. At +1 it's a hydroxyl. At −1 it was searched as H⁻ on metal, and separately as a hydroxyl beside two electrons that metals trap within 4.2 Å of the H, and a level takes the lower of those in each method unless it says otherwise. That second search mostly began by drawing two metals together as the O between them made way. It had no learned potential, hops or settling, so how fast its form arises is unknown, and charge 0 wasn't started from it. A hop moves an O or H by over 1.5 Å to another site, or changes what an H is bonded to. It keeps any trapped electrons at every minimum and saddle on its way, and in r²SCAN has a barrier back of at least 0.15 eV. Its barrier is r²SCAN's highest saddle over the start, with no zero-point energy or correction for images. Where it has several, those within 0.1 eV of that one were tested too, and some lower ones, as where its prefactor is large. Its rate adds the waiting time over any of them that lengthens the wait by a quarter or more in some method. An untested one may still be the slowest. A rate is along that one way, and counts no time in any minimum but the start. A hop's end may fall further. A single hop may be undone, so these aren't the activation energies of diffusion. Climbing-image nudged elastic bands (NEBs) ran towards the likeliest neighbouring minima. A saddle was sought at each hump, and any that converged was relaxed down both sides, until saddles, or NEBs with no hump, joined the two ends, or a few rounds had run. The lowest hops found are given, with each sort of end in turn. Rates are from harmonic transition-state theory with quantum modes and no thermal expansion, times Skodje and Truhlar's tunnelling factor for a parabolic barrier. A prefactor is one saddle's rate divided by exp(−barrier/kT), so it includes the zero-point energy, which the barrier leaves out. Every method's rate has r²SCAN's prefactor, in which any other mode within 15 cm⁻¹ of zero counts as 15. The modes are the whole cell's, at the lower cutoff. Structures and charges are r²SCAN's. In, Ga and Zn count as bonded to O within 2.65, 2.35 and 2.5 Å, and to H within 2.45, 2.2 and 2.25. A bond to O is broken or made if it passes that by 0.15 Å on both sides. Coordinates are in Å from the O, the vacant site, the H or the middle of two H.", "film's_making": "The film is modelled by 8 cubic, periodic and stoichiometric cells of 180 atoms, with no surface and no hydrogen of their own. A learned potential cooled each from a melt, at 10 K/ps from 1,900 to 700 K, at no pressure. r²SCAN relaxed the cells to zero pressure, though a cube keeps a shear stress of about 1 GPa, and aged them: it put a vacancy (neutral, and +2) or a proton at each O, or a hydride beside each metal atom, relaxed, undid that and relaxed again, and kept any form that was over 0.04 eV lower with no O–O or metal–metal bond. A wider search can still find lower ones. A sputtered or ALD film isn't made so, and its structure may differ.", "known_errors": "At 34 sites r²SCAN's search was repeated with twice the effort and another seed. Of their 50 lowest barriers, 37 stayed within 0.05 eV. The rest moved by a median of 24%, and three several-fold, mostly as the defect began in another form. At the full cutoff and with opposite finite differences, 12 hops' r²SCAN prefactors moved by 0.08 of a decade (root mean square; 20%), but the harmonic approximation itself wasn't tested. Converged again in cells eight times as large, in r²SCAN at the lower cutoff, 61 barriers moved by 0.10 eV (root mean square; 12% of their mean), and most where the defect rearranges the film widely. Nine more had saddles whose filled level lay over r²SCAN's conduction edge or within 0.3 eV of it, and at least four of those ionised. Even with their electrons kept at the defect, the nine fell by 25% on average (17% in HSE06 at those structures), and two by over 75%. At the same structures, 31 r²SCAN barriers differed in VASP by 0.05 eV (root mean square; 6%). Against the RPA at the same structures, 36 barriers of defects with H were on average 12% lower in r²SCAN, and 7 to 8% in HSE06 and DD-PBE0, while HISS's scattered by 12%. For 24 of bare vacancies, the root mean square difference was 5% in HSE06 and DD-PBE0, 10% in r²SCAN and 14% in HISS. ", "lab_check": "We found no measurement of single hops in a film, or of H⁻'s, so only H⁺'s long-range diffusion was tested. For H⁺ in crystalline In₂O₃, HSE06's diffusivity at 450 °C was 6 times the measured one, within our bar of 30 times, but its activation energy was 44% (0.21 eV) too high, which misses our bar of 25%. In amorphous InGaZnO₄, HSE06's diffusivity (a geometric mean of eight cells) was off from four measured ones by a factor of 12 (from the logarithms' root mean square), within the bar of 30, being about 12 times too low at 100 °C and 19 times too high at 400. Its activation energy was 54% (0.44 eV) over the slope through those four, which misses the bar of 25%, and the other methods' were 46 to 68% over. The search was widened after the first comparison, in which HSE06 had a factor of 14 and 61%. The four are from one study, by way of a later paper's figure, of films rich in H whose ratio we took to be 1:1:1, and don't lie on one line: deuterium's slope up to 200 °C is 0.89 eV, and H's from 300 °C is 1.29. In crystalline ZnO, where we set no bar as measured slopes disagree, HSE06's diffusivity at 300 °C was about 85 times two measured ones, which traps may lower. Models of films' anneals and transistors' drift that were built on like calculations have missed their tests against measurements.", "cell": {"atoms": "In48 Ga24 O108", "side_Å": 13.28, "film's_density_g/cm³": 6.44}, "site": "cell 6, site 78, an O that was chosen at random, apart from its cell's others", "charges": [{"charge": "+1", "start": {"hydrogen_is": "a hydroxyl", "hydrogen": [{"nearest_O_Å": 0.973, "next_O_Å": 2.0, "between_those_O_Å": 2.9, "nearest_O's_metals": "In at 2.26 Å (6 O), In at 2.32 Å (6 O)", "Bader_charge_e": 0.57}]}, "search": "19 relaxations at neighbouring places, 36 NEBs and 40 saddles, after pooling with another search in this cell", "hops": [{"hop": "the proton moves to another O", "saddles_on_the_way": 2, "H_moves_Å": [1.24], "film's_change": {"furthest_move": "O by 0.44 Å", "bonds_made": "1 Ga–O"}, "saddle": {"its_unstable_mode_moves_most": "H", "hydrogen": [{"nearest_O_Å": 1.202, "next_O_Å": 1.23, "between_those_O_Å": 2.4, "nearest_O's_metals": "Ga at 1.93 Å (4 O), Ga at 1.96 Å (5 O), In at 2.37 Å (6 O)", "Bader_charge_e": 0.61}], "atoms_within_3.5_Å_of_the_moving_H_xyz": "H 0.00 0.00 0.00; O 0.18 -0.15 1.18; O 0.20 0.28 -1.18; In 2.15 0.63 0.13; In -1.07 2.08 -0.57; Ga -0.05 -2.08 1.43; O -2.54 0.21 -0.15; O 0.73 -2.47 -0.20; In -0.09 -1.68 -2.07; O 1.09 2.43 0.21; Ga -0.58 1.08 2.46; O -1.22 2.45 1.50; O 3.11 -1.07 -0.67", "imaginary_wavenumber_cm⁻¹": 826}, "end": {"hydrogen_is": "a hydroxyl", "hydrogen": [{"nearest_O_Å": 0.986, "next_O_Å": 1.77, "between_those_O_Å": 2.61, "nearest_O's_metals": "In at 2.19 Å (6 O), In at 2.36 Å (7 O), In at 2.38 Å (6 O), In at 2.58 Å (6 O)", "Bader_charge_e": 0.6}]}, "end_over_the_start_eV": {"r²SCAN": 0.51, "HSE06": 0.55, "DD-PBE0": 0.56, "HISS": 0.67, "HSE06, relaxed": 0.56}, "barrier_eV": {"r²SCAN": 0.68, "HSE06": 0.74, "DD-PBE0": 0.76, "HISS": 0.89, "HSE06, relaxed": 0.75}, "barrier's_range_across_methods": {"eV": 0.21, "percent_of_their_mean": 27}, "zero-point_change_eV": -0.14, "rates": {"100 °C": {"prefactor_THz": 600.0, "log10_of_the_rate_per_second": {"r²SCAN": 5.5, "HSE06": 4.8, "DD-PBE0": 4.6, "HISS": 2.7, "HSE06, relaxed": 4.7}, "range_in_decades": 2.8, "H's_rate_over_D's": 3.4}, "250 °C": {"prefactor_THz": 190.0, "log10_of_the_rate_per_second": {"r²SCAN": 7.7, "HSE06": 7.2, "DD-PBE0": 7.0, "HISS": 5.7, "HSE06, relaxed": 7.1}, "range_in_decades": 2.0, "H's_rate_over_D's": 2.5}, "400 °C": {"prefactor_THz": 100.0, "log10_of_the_rate_per_second": {"r²SCAN": 8.9, "HSE06": 8.5, "DD-PBE0": 8.4, "HISS": 7.3, "HSE06, relaxed": 8.4}, "range_in_decades": 1.5, "H's_rate_over_D's": 2.1}}}, {"hop": "the proton moves to another O", "saddles_on_the_way": 1, "H_moves_Å": [3.34], "film's_change": {"furthest_move": "In by 1.11 Å", "move_over_0.5_Å": "1 In and 2 O", "bonds_broken": "5 In–O", "bonds_made": "2 In–O and 1 Ga–O"}, "saddle": {"its_unstable_mode_moves_most": "H", "hydrogen": [{"nearest_O_Å": 1.153, "next_O_Å": 1.35, "between_those_O_Å": 2.49, "nearest_O's_metals": "In at 2.09 Å (5 O), In at 2.22 Å (6 O), In at 2.40 Å (6 O)", "Bader_charge_e": 0.59}], "atoms_within_3.5_Å_of_the_moving_H_xyz": "H 0.00 0.00 0.00; O 0.13 -0.51 -1.03; O -0.33 0.37 1.25; In -1.47 -1.62 -0.27; O -2.33 0.46 -0.45; O 2.47 0.35 0.13; O 0.52 2.18 -1.19; In 1.11 2.05 1.05; In 1.92 -1.68 -0.45; In -1.11 1.15 -2.26; Ga -2.11 1.32 1.25; O 0.02 -3.10 -0.04; In 2.23 1.14 -1.83", "imaginary_wavenumber_cm⁻¹": 782}, "end": {"hydrogen_is": "a hydroxyl", "hydrogen": [{"nearest_O_Å": 0.987, "next_O_Å": 1.78, "between_those_O_Å": 2.74, "nearest_O's_metals": "In at 2.15 Å (6 O), In at 2.22 Å (6 O), In at 2.36 Å (6 O)", "Bader_charge_e": 0.6}]}, "end_over_the_start_eV": {"r²SCAN": 0.54, "HSE06": 0.6, "DD-PBE0": 0.61, "HISS": 0.77, "HSE06, relaxed": 0.59}, "barrier_eV": {"r²SCAN": 1.06, "HSE06": 1.09, "DD-PBE0": 1.11, "HISS": 1.26, "HSE06, relaxed": 1.11}, "barrier's_range_across_methods": {"eV": 0.2, "percent_of_their_mean": 18}, "zero-point_change_eV": -0.12, "rates": {"100 °C": {"prefactor_THz": 180.0, "log10_of_the_rate_per_second": {"r²SCAN": -0.1, "HSE06": -0.5, "DD-PBE0": -0.8, "HISS": -2.8, "HSE06, relaxed": -0.7}, "range_in_decades": 2.7, "H's_rate_over_D's": 3.8}, "250 °C": {"prefactor_THz": 58.0, "log10_of_the_rate_per_second": {"r²SCAN": 3.5, "HSE06": 3.2, "DD-PBE0": 3.1, "HISS": 1.6, "HSE06, relaxed": 3.1}, "range_in_decades": 2.0, "H's_rate_over_D's": 2.6}, "400 °C": {"prefactor_THz": 32.0, "log10_of_the_rate_per_second": {"r²SCAN": 5.6, "HSE06": 5.3, "DD-PBE0": 5.2, "HISS": 4.0, "HSE06, relaxed": 5.2}, "range_in_decades": 1.5, "H's_rate_over_D's": 2.2}}}, {"hop": "the proton moves to another O", "saddles_on_the_way": 1, "H_moves_Å": [3.56], "film's_change": {"furthest_move": "In by 1.18 Å", "move_over_0.5_Å": "2 In, 1 Ga and 2 O", "bonds_broken": "4 In–O and 1 Ga–O", "bonds_made": "2 In–O and 2 Ga–O"}, "saddle": {"its_unstable_mode_moves_most": "H", "hydrogen": [{"nearest_O_Å": 1.161, "next_O_Å": 1.35, "between_those_O_Å": 2.51, "nearest_O's_metals": "In at 2.15 Å (5 O), In at 2.19 Å (6 O), In at 2.24 Å (6 O)", "Bader_charge_e": 0.59}], "atoms_within_3.5_Å_of_the_moving_H_xyz": "H 0.00 0.00 0.00; O 0.41 0.56 -0.93; O -0.32 -0.57 1.19; In 1.24 0.65 1.80; In -1.21 -0.33 -2.11; O -0.11 -2.14 -1.27; O -2.47 -0.88 -0.05; Ga -2.11 0.04 1.62; O 2.41 -1.03 0.68; In 2.39 -0.21 -1.26; O 1.14 2.59 0.74; In -0.10 2.72 -1.27; O -1.37 1.77 2.14; O -1.98 1.63 -1.73; In -1.47 -2.78 0.17; In 1.75 -2.99 -0.03", "imaginary_wavenumber_cm⁻¹": 781}, "end": {"hydrogen_is": "a hydroxyl", "hydrogen": [{"nearest_O_Å": 0.975, "next_O_Å": 1.94, "between_those_O_Å": 2.62, "nearest_O's_metals": "In at 2.16 Å (5 O), In at 2.22 Å (6 O), In at 2.30 Å (6 O)", "Bader_charge_e": 0.57}]}, "end_over_the_start_eV": {"r²SCAN": 0.47, "HSE06": 0.47, "DD-PBE0": 0.48, "HISS": 0.56, "HSE06, relaxed": 0.48}, "barrier_eV": {"r²SCAN": 1.25, "HSE06": 1.27, "DD-PBE0": 1.29, "HISS": 1.42, "HSE06, relaxed": 1.26}, "barrier's_range_across_methods": {"eV": 0.17, "percent_of_their_mean": 13}, "zero-point_change_eV": -0.11, "rates": {"100 °C": {"prefactor_THz": 400.0, "log10_of_the_rate_per_second": {"r²SCAN": -2.3, "HSE06": -2.5, "DD-PBE0": -2.8, "HISS": -4.6, "HSE06, relaxed": -2.4}, "range_in_decades": 2.3, "H's_rate_over_D's": 3.9}, "250 °C": {"prefactor_THz": 130.0, "log10_of_the_rate_per_second": {"r²SCAN": 2.1, "HSE06": 1.9, "DD-PBE0": 1.7, "HISS": 0.4, "HSE06, relaxed": 2.0}, "range_in_decades": 1.6, "H's_rate_over_D's": 2.7}, "400 °C": {"prefactor_THz": 76.0, "log10_of_the_rate_per_second": {"r²SCAN": 4.5, "HSE06": 4.4, "DD-PBE0": 4.3, "HISS": 3.2, "HSE06, relaxed": 4.4}, "range_in_decades": 1.3, "H's_rate_over_D's": 2.2}}}, {"hop": "the proton moves to another O", "saddles_on_the_way": 1, "H_moves_Å": [3.5], "film's_change": {"furthest_move": "O by 0.43 Å", "bonds_made": "1 Ga–O"}, "saddle": {"its_unstable_mode_moves_most": "H", "hydrogen": [{"nearest_O_Å": 1.225, "next_O_Å": 1.31, "between_those_O_Å": 2.53, "nearest_O's_metals": "Ga at 1.84 Å (4 O), Ga at 1.90 Å (5 O), In at 2.38 Å (6 O)", "Bader_charge_e": 0.59}], "atoms_within_3.5_Å_of_the_moving_H_xyz": "H 0.00 0.00 0.00; O 1.09 0.55 -0.01; O -1.21 -0.48 -0.13; Ga 0.19 2.20 0.24; Ga -1.17 -0.05 -2.02; O 0.46 -1.27 -1.92; O -0.34 1.70 -1.68; In -0.29 -2.45 0.00; O 1.04 -1.68 1.56; Ga 2.30 -0.47 0.94; O -1.13 1.80 1.46; In 1.91 0.43 -2.24; In -2.76 0.58 1.05; In -0.06 -1.18 3.25", "imaginary_wavenumber_cm⁻¹": 1158}, "end": {"hydrogen_is": "a hydroxyl", "hydrogen": [{"nearest_O_Å": 0.984, "next_O_Å": 1.93, "between_those_O_Å": 2.66, "nearest_O's_metals": "Ga at 2.02 Å (5 O), In at 2.22 Å (6 O), In at 2.26 Å (6 O)", "Bader_charge_e": 0.59}]}, "end_over_the_start_eV": {"r²SCAN": 0.43, "HSE06": 0.48, "DD-PBE0": 0.49, "HISS": 0.61, "HSE06, relaxed": 0.49}, "barrier_eV": {"r²SCAN": 1.33, "HSE06": 1.5, "DD-PBE0": 1.52, "HISS": 1.82, "HSE06, relaxed": 1.5}, "barrier's_range_across_methods": {"eV": 0.49, "percent_of_their_mean": 32}, "zero-point_change_eV": -0.16, "rates": {"100 °C": {"prefactor_THz": 2100.0, "log10_of_the_rate_per_second": {"r²SCAN": -2.7, "HSE06": -4.9, "DD-PBE0": -5.3, "HISS": -9.3, "HSE06, relaxed": -5.0}, "range_in_decades": 6.6, "H's_rate_over_D's": 5.7}, "250 °C": {"prefactor_THz": 370.0, "log10_of_the_rate_per_second": {"r²SCAN": 1.7, "HSE06": 0.1, "DD-PBE0": -0.1, "HISS": -3.0, "HSE06, relaxed": 0.1}, "range_in_decades": 4.7, "H's_rate_over_D's": 3.2}, "400 °C": {"prefactor_THz": 170.0, "log10_of_the_rate_per_second": {"r²SCAN": 4.2, "HSE06": 3.0, "DD-PBE0": 2.8, "HISS": 0.6, "HSE06, relaxed": 3.0}, "range_in_decades": 3.7, "H's_rate_over_D's": 2.4}}}]}, {"charge": "−1", "start": {"hydrogen_is": "H on metal", "hydrogen": [{"nearest_O_Å": 2.594, "its_metals": "Ga at 1.53 Å (3 O)", "Bader_charge_e": -0.37}]}, "search": "22 relaxations at neighbouring places, 12 NEBs and 21 saddles", "ionising": "It can give electrons to the conduction band, as it becomes a hydroxyl. In r²SCAN the lowest such way found has its top 1.17 eV over the start. That is only an upper bound, and has no rate, since the band lies well over its true edge at this k-point. That way is lower than any hop that was found at this charge, so in r²SCAN it would probably ionise first.", "hops": [{"hop": "H moves among the metals", "saddles_on_the_way": 1, "H_moves_Å": [3.7], "film's_change": {"furthest_move": "O by 1.55 Å", "move_over_0.5_Å": "7 O and 1 In", "bonds_broken": "6 In–O and 1 Ga–O", "bonds_made": "3 In–O and 3 Ga–O"}, "saddle": {"its_unstable_mode_moves_most": "H", "hydrogen": [{"nearest_O_Å": 2.228, "its_metals": "In at 1.89 Å (6 O), In at 2.06 Å (5 O)", "Bader_charge_e": -0.4}], "atoms_within_3.5_Å_of_the_moving_H_xyz": "H 0.00 0.00 0.00; In -0.09 1.61 -0.99; In -0.84 -1.40 -1.26; O 1.09 1.53 1.20; O 0.13 0.07 -2.39; O -2.30 0.18 -0.67; O -1.63 -2.14 0.67; O 0.70 -2.67 -0.36; Ga 0.21 -2.39 1.49; Ga 2.70 0.62 1.03; O 2.88 -0.76 -0.15; O 0.14 -1.04 2.81; Ga -0.04 1.56 2.62; O -1.75 0.86 2.55; In -3.12 -0.62 1.07", "imaginary_wavenumber_cm⁻¹": 114}, "end": {"hydrogen_is": "H on metal", "hydrogen": [{"nearest_O_Å": 2.401, "its_metals": "In at 1.81 Å (5 O), In at 1.95 Å (6 O)", "Bader_charge_e": -0.42}]}, "end_over_the_start_eV": {"r²SCAN": 0.9, "HSE06": 0.8, "DD-PBE0": 0.82, "HISS": 0.96, "HSE06, relaxed": 0.78}, "barrier_eV": {"r²SCAN": 1.97, "HSE06": 1.97, "DD-PBE0": 2.0, "HISS": 2.26}, "barrier's_range_across_methods": {"eV": 0.28, "percent_of_their_mean": 14}, "zero-point_change_eV": -0.04, "rates": {"100 °C": {"prefactor_THz": 190.0, "log10_of_the_rate_per_second": {"r²SCAN": -12.4, "HSE06": -12.4, "DD-PBE0": -12.7, "HISS": -16.2}, "range_in_decades": 3.8, "H's_rate_over_D's": 1.3}, "250 °C": {"prefactor_THz": 150.0, "log10_of_the_rate_per_second": {"r²SCAN": -4.8, "HSE06": -4.8, "DD-PBE0": -5.0, "HISS": -7.5}, "range_in_decades": 2.7, "H's_rate_over_D's": 1.2}, "400 °C": {"prefactor_THz": 130.0, "log10_of_the_rate_per_second": {"r²SCAN": -0.6, "HSE06": -0.7, "DD-PBE0": -0.8, "HISS": -2.8}, "range_in_decades": 2.1, "H's_rate_over_D's": 1.2}}, "notes": ["At the saddle, relaxing in HSE06 led to another structure, with a move of 0.7 Å, so that has no value."]}, {"hop": "from H on metal to a hydroxyl", "saddles_on_the_way": 1, "H_moves_Å": [2.34], "film's_change": {"furthest_move": "Ga by 1.47 Å", "move_over_0.5_Å": "2 Ga", "bonds_broken": "3 Ga–O", "bonds_made": "2 Ga–O"}, "saddle": {"its_unstable_mode_moves_most": "H", "hydrogen": [{"nearest_O_Å": 1.5, "its_metals": "Ga at 1.61 Å (4 O)", "Bader_charge_e": 0.0}], "atoms_within_3.5_Å_of_the_moving_H_xyz": "H 0.00 0.00 0.00; O -0.42 -1.10 0.93; Ga 1.25 1.01 0.00; O -2.17 0.16 -0.94; In -1.67 -1.89 -0.42; O 0.47 1.62 1.94; O 2.47 -0.48 0.56; O 1.41 -1.35 -2.34; In -1.32 1.13 -2.58; Ga 2.79 -1.17 -1.12; In 0.27 -1.72 2.74; In -2.91 1.78 0.21; Ga -1.24 1.56 2.82; O 1.08 3.30 0.00; O 2.86 1.68 -1.03", "imaginary_wavenumber_cm⁻¹": 1093}, "end": {"hydrogen_is": "a hydroxyl", "hydrogen": [{"nearest_O_Å": 0.976, "next_O_Å": 2.02, "between_those_O_Å": 2.92, "nearest_O's_metals": "In at 2.08 Å (5 O), In at 2.09 Å (5 O)", "Bader_charge_e": 0.6}], "trapped_electrons": {"of_the_highest_filled_level": "Ga with 2 O has 36% (and gains 1.04 e)"}}, "end_over_the_start_eV": {"r²SCAN": 1.11, "HSE06": 1.06, "DD-PBE0": 1.08, "HISS": 1.3}, "barrier_eV": {"r²SCAN": 2.28, "HSE06": 2.4, "DD-PBE0": 2.44, "HISS": 2.74, "HSE06, relaxed": 2.4}, "barrier's_range_across_methods": {"eV": 0.46, "percent_of_their_mean": 19}, "zero-point_change_eV": -0.11, "rates": {"100 °C": {"prefactor_THz": 12000.0, "log10_of_the_rate_per_second": {"HSE06": -16.3, "DD-PBE0": -16.8, "HISS": -20.9, "HSE06, relaxed": -16.4}, "range_in_decades": 4.6, "H's_rate_over_D's": 3.1}, "250 °C": {"prefactor_THz": 4500.0, "log10_of_the_rate_per_second": {"HSE06": -7.5, "DD-PBE0": -7.8, "HISS": -10.7, "HSE06, relaxed": -7.5}, "range_in_decades": 3.3, "H's_rate_over_D's": 2.1}, "400 °C": {"prefactor_THz": 3000.0, "log10_of_the_rate_per_second": {"HSE06": -2.5, "DD-PBE0": -2.8, "HISS": -5.0, "HSE06, relaxed": -2.5}, "range_in_decades": 2.5, "H's_rate_over_D's": 1.8}}, "notes": ["At the saddle, in r²SCAN, the highest filled level lies over the conduction edge or within 0.3 eV of it, so in a larger cell the band may take its electrons.", "At the end, in r²SCAN, the highest filled level lies over the conduction edge or within 0.3 eV of it, so in a larger cell the band may take its electrons.", "At the end, relaxing in HSE06 led to another structure, with a move of 0.5 Å, so that has no value.", "Its prefactor is unusually large, as the modes are much softer at the saddle. The harmonic rate may be too high."]}]}], "note_on_the_runs": "A run of rough relaxations has up to four, with the time of all and the steps of the longest.", "run_times": ["rough r²SCAN relaxations of a search, in our DFT code, 11 runs (181 atoms): 164 to 954 s each on 8 vCPUs (AMD EPYC, Intel Xeon).", "rough r²SCAN bands, with their saddles and descents, in our DFT code, 48 runs (181 atoms): 138 to 3,227 s each on 8 vCPUs (AMD EPYC, Intel Xeon).", "a rough r²SCAN saddle and its descents, in our DFT code (181 atoms): 569 s on 4 vCPUs (AMD EPYC 9755).", "r²SCAN saddle search and single point, in our DFT code, 7 runs (181 atoms): 231 to 396 s each on 8 vCPUs (AMD EPYC, AMD EPYC 9755).", "single points in HSE06, DD-PBE0, HISS, with the search for lower states, in our DFT code, 2 runs (181 atoms): 41 s each on one H100.", "HSE06 saddle search and single point, in our DFT code (181 atoms): 31 s on one H100.", "r²SCAN relaxation and single point, in our DFT code, 6 runs (181 atoms): 187 to 314 s each on 8 vCPUs (AMD EPYC, AMD EPYC 9755).", "HSE06 relaxation and single point, in our DFT code (181 atoms): 24 s on one H100.", "the whole cell's rough r²SCAN force constants, by finite differences, in our DFT code, 7 runs (181 atoms): 190 to 206 s each on one H200.", "the whole cell's rough r²SCAN force constants, by finite differences, in our DFT code, 2 runs (181 atoms): 223 to 229 s each on one H100.", "single points in HSE06, DD-PBE0, HISS, with the search for lower states, in our DFT code, 10 runs (181 atoms): 38 to 100 s each on one H200.", "HSE06 saddle search and single point, in our DFT code, 5 runs (181 atoms): 30 to 74 s each on one H200.", "HSE06 relaxation and single point, in our DFT code, 5 runs (181 atoms): 22 to 28 s each on one H200.", "single points in r²SCAN, HSE06, DD-PBE0, HISS, with the search for lower states, in our DFT code, 2 runs (181 atoms): 44 to 58 s each on one H100."]}